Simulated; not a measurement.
{"formula": "CuAu7Ga2Sb2", "space_group": "I4/mmm", "property": "Mössbauer parameters", "of": {"nucleus": "197Au"}, "method": {"name": "r²SCAN", "program": "dft", "known_error": "Those of linear gold(I) were 11 to 38% too small, and those of square-planar gold(III) up to 1.9 mm/s off, most of all where the measured one is near zero."}, "notes": ["Spin–orbit coupling is left out, which can move the gradients at and beside Au and Sb. In our tests it moved some heavy elements' by next to nothing, and Bi's in Bi₂Se₃ by over half.", "The line was fitted to shifts from −1.47 to +2.45 mm/s, so one outside that range may be further off."], "caution": "Some of these results are doubtful; see the notes after them.", "structure": {"cell": {"a": 3.976, "c": 31.379}, "sites": [["Cu", "2a", 0, 0, 0], ["Au", "2b", 0, 0, 0.5], ["Au", "4e", 0, 0, 0.2998], ["Au", "8g", 0, 0.5, 0.0667], ["Ga", "4e", 0, 0, 0.3788], ["Sb", "4e", 0, 0, 0.2116]], "relaxed_in": "r²SCAN", "starting_structure": "a calculated one from the Alexandria database"}, "values": {"sites": {"Au1": {"isomer_shift_mm_per_s": null, "quadrupole_splitting_mm_per_s": -0.38, "Vzz_1e21_V_per_m2": -3.6, "asymmetry": 0.03, "Vzz_axis": "along c"}, "Au2": {"isomer_shift_mm_per_s": null, "quadrupole_splitting_mm_per_s": -2.15, "Vzz_1e21_V_per_m2": -20.3, "asymmetry": 0.0, "Vzz_axis": "along c (along its bonds to Ga and Sb)"}, "Au3": {"isomer_shift_mm_per_s": null, "quadrupole_splitting_mm_per_s": 0.46, "Vzz_1e21_V_per_m2": 4.18, "asymmetry": 0.43, "Vzz_axis": "along c"}}}, "ground_state": {"method": "r²SCAN", "program": "dft", "energy_above_hull_meV_per_atom": 75, "magnetic_order": "none"}, "notes_on_the_results": {"notes": ["The parameters are for atoms at rest. Velocities are for the γ ray of 77.3 keV. The splitting has the sign of eQVzz, for the ground level's tabulated quadrupole moment Q of +547 mb (Stone, IAEA, INDC(NDS)-0833, 2021). A site's number counts its element's sites in the structure's order.", "At Au1 the isomer shift comes out as +0.52 mm/s.", "At Au1, a coarser mesh of k-points changes the quadrupole splitting by 0.02 mm/s.", "At Au2 the isomer shift comes out as +3.99 mm/s.", "At Au3 the isomer shift comes out as +1.63 mm/s.", "At Au3, a coarser mesh of k-points changes the quadrupole splitting by 0.03 mm/s.", "By Löwdin's projections in the DFT code, Au1's d orbitals hold 9.77 electrons, and dxy + dx²−y² − (dxz + dyz)/2 − dz² is +0.01, with z along the axis of Vzz; Au2's d orbitals hold 9.56 electrons, and dxy + dx²−y² − (dxz + dyz)/2 − dz² is +0.05, with z along the axis of Vzz; Au3's d orbitals hold 9.67 electrons, and dxy + dx²−y² − (dxz + dyz)/2 − dz² is −0.01, with z along the axis of Vzz. These counts move charge from anions to cations, so they compare only between sites with like neighbours, and to about 0.03 electron. A positive imbalance makes Vzz more positive, but uneven p orbitals, which aren't counted, often outweigh it.", "The isomer shift is against a source in Pt, from the density at the nucleus by a straight line that is fitted to the measured shifts of 12 sites. It misses those by nearly a fifth of their range, so the shift isn't given as a value.", "The remaining notes are on the crystal's structure and ground state.", "The crystal's relaxation began in space group C2/m with 12 atoms in the primitive cell, and ended within 0.03 Å of the higher symmetry of space group I4/mmm."]}, "run_times": {"this_property": ["r²SCAN single point with electric field gradients (12 atoms, 864 k-points): 75 s on 16 vCPUs (Intel Xeon).", "r²SCAN single point with electric field gradients on a coarser k-mesh as a check (12 atoms, 405 k-points): 94 s on 4 vCPUs (Intel Xeon).", "r²SCAN single point (12 atoms, 405 k-points): 31 s on 16 vCPUs (Intel Xeon).", "Together these used 35 vCPU-minutes."]}}